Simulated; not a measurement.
{"material": "amorphous SiO₂/largely crystalline HfO₂ with an oxide layer of U, at 3.6×10¹⁴ cations/cm²", "family": "thinner and thicker dipole layers between amorphous silica and largely crystalline hafnia", "design": {"dopant": "U", "codopant": null, "share": 50, "cations": 4}, "added_cations_1e14_per_cm2": {"U": 3.63}, "method": "Learned potentials made this structure. NEP89 quenched the two films, and PET-MAD relaxed them, and then, with every mass set to 25 u, melted the middle of the stack at 5000 K, held it at 3200 K for 4.5 ps, cooled it to 1400 K in 9 ps and then to 100 K, and relaxed it. r²SCAN at 500 eV (PAW, Γ point, dipole correction) then relaxed it for up to 12 steps, towards 0.12 eV/Å. Atoms tagged 0 stayed where the potentials put them, and those tagged 2 moved as one body. The undoped stacks' and crystalline oxides' values were calculated beforehand in the DFT code, with the same PAW files. A threshold shift is the vacuum step of a blank, which is the same stack with a layer of HfO₂, less this stack's. The blank's layer has as many cations as this one. What HSE06 adds to the blank is taken from a blank with eight. No cell was tested for whether bonds still join the silica to the hafnia.", "check_against_measurements": "At this dose the method failed its check. With La, Al and Y, mean shifts from the blank were 0.165 V off, where predicting no shift gives 0.166, though the three came out in the measured order. From the stack with no layer, which wasn't the check's zero, they were 0.05 V off. The measured values were interpolated or scaled from other doses, and the other elements and quantities are unchecked at this one. No measured shift was compared for U.", "limits": "There is no silicon channel, gate metal or fixed charge, and the layer was put at the interface by hand. The potentials have no explicit long-range electrostatics. PET-MAD's energies favour large dipoles more than r²SCAN's do, so it probably exaggerates differences between layers. The slab's free faces can set its gap. The melt's height is fixed by an assumed volume for each oxide, which the added thickness mostly repeats.", "note": "This is one small glass. Its step scatters from glass to glass by 0.6 to 1.2 V, depending on the layer, so only the mean of many is a prediction. A state's shares are as the DFT code divides it among the atoms, and another division would give other shares.", "zero_of_the_shifts": "The blank only adds HfO₂ to HfO₂, which should shift nothing, yet its vacuum step lies 0.21 ± 0.05 V from that of the stack with no layer, for an unknown cause. So the zero of these shifts is unsure by about that much, and those from the blank were mostly more negative than the measured ones.", "threshold_shift_of_all_cells_V": {"mean": -0.295, "standard_error": 0.068, "cells": 122, "mean_from_the_stack_with_no_layer": -0.094}, "r2SCAN": {"vacuum_step_hafnia_less_silica_eV": -0.606, "slab_gap_eV": 0.9, "highest_filled_state_shares": {"O": 0.96, "Si": 0.0, "Hf": 0.04, "U": 0.0}, "lowest_empty_state_shares": {"O": 0.08, "Si": 0.0, "Hf": 0.0, "U": 0.92}, "threshold_shift_V": -0.393, "largest_force_left_eV_per_angstrom": 0.039, "dopants": {"U": {"effective_coordination_number": 4.41, "oxygen_bond_angstrom": 1.996, "share_of_its_oxygens_on_Si": 0.29, "share_of_its_oxygens_on_Hf": 0.71}}, "Si_O_Si_bridges": 41, "oxygens_on_one_Si": 14, "O_O_bonds": 0}, "structure_from_the_learned_potentials": {"cell_angstrom": [10.5, 10.5, 29.0], "elements": "O O Si O O O O Si Si O O Si O O O Si O O Si Si Si O O Si O O O Si O O Si Si O O O O O Si Si O O O Si Si O O Si O O Si O O O O O O O O O Si O Si Si O O O O Si Si O O Si O Hf O Hf O Hf Hf O O Hf Hf O O O O Hf O O O O O O O Hf O Hf O Hf O Hf O O Hf O O Hf O O O Hf O Hf O O O O O Hf O O O Hf O O O O Hf Hf O Hf Hf Hf O O O Hf O O O O O Hf O O U O U U O O O O U O O O O O", "tags": "0111010001010011100100100000110011000100101011101110101000011010111101111122111211212222112221121111121221112222222211111211121212211212222112221111111111111111", "positions_angstrom": [[2.293, 9.936, 7.445], [7.819, 0.475, 10.21], [7.162, 4.523, 14.912], [3.002, 5.43, 10.985], [10.026, 10.475, 7.65], [1.181, 9.135, 12.467], [7.614, 9.796, 6.341], [3.198, 8.731, 6.85], [0.568, 2.601, 8.918], [5.543, 0.813, 15.351], [9.346, 1.275, 5.553], [3.96, 1.38, 11.489], [1.461, 1.271, 8.926], [9.196, 4.045, 5.685], [7.149, 4.344, 13.298], [6.495, 6.152, 10.014], [9.677, 0.571, 11.988], [6.15, 9.936, 8.497], [1.002, 10.329, 8.344], [7.76, 4.214, 11.848], [3.392, 6.002, 7.727], [3.493, 7.612, 8.003], [2.026, 2.044, 19.348], [0.441, 7.893, 6.05], [5.853, 1.203, 6.535], [0.282, 7.858, 7.692], [1.754, 5.787, 7.793], [6.083, 5.442, 6.992], [7.915, 6.92, 10.097], [5.245, 0.565, 10.893], [0.398, 6.431, 8.502], [9.341, 2.633, 6.474], [6.701, 4.688, 10.697], [3.688, 2.808, 10.712], [2.081, 8.043, 5.778], [0.166, 2.857, 7.376], [4.703, 9.292, 6.369], [3.032, 4.136, 10.012], [6.062, 10.117, 6.88], [10.09, 9.16, 5.469], [4.242, 1.667, 13.076], [6.029, 2.026, 8.996], [7.562, 7.406, 18.121], [9.2, 10.286, 6.245], [1.048, 9.459, 9.756], [1.5, 3.76, 9.569], [2.007, 9.4, 11.086], [9.614, 5.577, 7.906], [7.902, 10.146, 14.194], [4.16, 1.404, 14.683], [9.788, 2.3, 9.854], [6.267, 6.156, 8.435], [8.559, 5.221, 15.326], [4.55, 5.86, 6.526], [2.739, 0.338, 11.303], [10.116, 6.56, 5.538], [7.469, 5.895, 6.219], [5.995, 3.833, 6.996], [8.076, 2.392, 7.454], [6.297, 0.576, 9.675], [6.342, 4.652, 19.955], [9.087, 5.544, 6.33], [8.872, 1.494, 10.913], [3.85, 4.76, 8.696], [3.017, 8.14, 10.938], [3.893, 6.736, 13.022], [5.26, 6.877, 10.745], [3.783, 6.796, 11.43], [6.465, 2.39, 7.478], [8.064, 2.648, 11.679], [0.148, 6.561, 10.073], [9.254, 6.614, 10.938], [8.162, 8.754, 18.73], [7.926, 0.173, 19.224], [4.586, 0.73, 21.522], [8.078, 1.992, 23.1], [0.931, 5.917, 18.365], [2.125, 7.11, 17.33], [9.629, 6.648, 16.164], [6.324, 3.143, 23.529], [3.518, 5.674, 16.595], [4.522, 9.052, 18.829], [9.824, 4.578, 21.998], [7.143, 2.124, 18.742], [4.586, 5.98, 21.516], [9.831, 0.701, 23.475], [1.075, 0.735, 21.517], [4.58, 7.239, 23.098], [9.626, 7.888, 14.468], [7.202, 2.983, 15.576], [9.834, 8.393, 23.527], [8.082, 8.708, 21.714], [4.583, 8.707, 21.709], [3.08, 10.18, 19.946], [5.851, 5.466, 15.113], [4.579, 1.992, 23.1], [8.543, 6.087, 18.113], [4.793, 5.374, 18.856], [7.726, 7.748, 16.476], [5.737, 2.511, 17.092], [9.761, 4.172, 19.871], [1.076, 1.993, 23.099], [9.302, 3.04, 17.484], [1.075, 3.459, 21.708], [1.078, 7.243, 23.094], [2.42, 9.347, 17.831], [0.193, 2.795, 15.032], [1.155, 4.198, 19.203], [6.335, 0.702, 23.472], [4.578, 3.454, 21.706], [2.828, 5.95, 23.46], [9.831, 9.83, 22.001], [8.074, 5.985, 21.517], [2.827, 4.573, 21.995], [8.076, 3.458, 21.71], [1.07, 5.983, 21.514], [5.402, 9.077, 17.021], [2.967, 4.672, 19.895], [6.16, 9.901, 19.873], [1.637, 9.743, 15.954], [6.059, 7.125, 18.665], [2.828, 8.39, 23.526], [4.428, 3.314, 18.454], [3.987, 1.782, 19.687], [3.605, 7.223, 18.787], [6.329, 5.95, 23.474], [0.419, 8.186, 16.75], [6.328, 8.392, 23.531], [4.412, 6.817, 14.868], [6.334, 9.825, 22.003], [8.086, 0.735, 21.519], [1.237, 0.214, 19.108], [7.944, 4.116, 18.84], [6.327, 4.577, 22.0], [4.108, 2.768, 15.619], [9.826, 3.144, 23.527], [2.828, 0.701, 23.468], [8.08, 7.24, 23.102], [2.827, 3.142, 23.526], [2.615, 4.458, 13.891], [9.874, 10.397, 19.778], [1.081, 8.71, 21.704], [9.825, 5.951, 23.47], [2.832, 9.826, 22.001], [5.663, 8.328, 14.47], [9.302, 7.931, 11.854], [9.758, 9.378, 13.21], [0.644, 0.689, 17.237], [6.725, 9.524, 15.638], [9.504, 1.732, 16.057], [0.916, 5.766, 15.764], [2.875, 0.511, 15.036], [6.342, 4.439, 17.528], [8.127, 0.413, 16.987], [2.157, 4.066, 15.56], [4.709, 0.832, 18.162], [1.649, 3.517, 17.282], [2.855, 8.07, 15.559], [10.486, 0.016, 14.862], [9.078, 5.182, 11.682]]}, "structure_after_r2SCAN": {"cell_angstrom": [10.5, 10.5, 29.0], "elements": "O O Si O O O O Si Si O O Si O O O Si O O Si Si Si O O Si O O O Si O O Si Si O O O O O Si Si O O O Si Si O O Si O O Si O O O O O O O O O Si O Si Si O O O O Si Si O O Si O Hf O Hf O Hf Hf O O Hf Hf O O O O Hf O O O O O O O Hf O Hf O Hf O Hf O O Hf O O Hf O O O Hf O Hf O O O O O Hf O O O Hf O O O O Hf Hf O Hf Hf Hf O O O Hf O O O O O Hf O O U O U U O O O O U O O O O O", "tags": "0111010001010011100100100000110011000100101011101110101000011010111101111122111211212222112221121111121221112222222211111211121212211212222112221111111111111111", "positions_angstrom": [[2.293, 9.936, 7.445], [7.797, 0.526, 10.237], [7.165, 4.787, 14.907], [3.041, 5.475, 11.006], [10.026, 10.475, 7.65], [1.191, 9.196, 12.468], [7.614, 9.796, 6.341], [3.198, 8.731, 6.85], [0.568, 2.601, 8.918], [5.566, 1.02, 15.266], [9.346, 1.275, 5.553], [3.944, 1.422, 11.468], [1.461, 1.271, 8.926], [9.196, 4.045, 5.685], [7.19, 4.547, 13.296], [6.519, 6.186, 10.005], [9.691, 0.613, 11.956], [6.15, 9.936, 8.497], [1.002, 10.329, 8.344], [7.784, 4.281, 11.855], [3.392, 6.002, 7.727], [3.493, 7.612, 8.003], [1.983, 2.425, 19.323], [0.441, 7.893, 6.05], [5.853, 1.203, 6.535], [0.282, 7.858, 7.692], [1.754, 5.787, 7.793], [6.083, 5.442, 6.992], [7.932, 6.969, 10.12], [5.227, 0.583, 10.898], [0.398, 6.431, 8.502], [9.341, 2.633, 6.474], [6.729, 4.724, 10.692], [3.683, 2.842, 10.693], [2.081, 8.043, 5.778], [0.166, 2.857, 7.376], [4.703, 9.292, 6.369], [3.025, 4.175, 10.018], [6.062, 10.117, 6.88], [10.09, 9.16, 5.469], [4.191, 1.782, 13.046], [6.029, 2.026, 8.996], [7.538, 7.718, 18.09], [9.2, 10.286, 6.245], [0.994, 9.492, 9.766], [1.494, 3.773, 9.582], [1.994, 9.442, 11.059], [9.614, 5.577, 7.906], [7.818, 10.106, 14.045], [4.149, 1.572, 14.658], [9.773, 2.335, 9.85], [6.267, 6.156, 8.435], [8.547, 5.49, 15.371], [4.55, 5.86, 6.526], [2.726, 0.376, 11.29], [10.116, 6.56, 5.538], [7.469, 5.895, 6.219], [5.995, 3.833, 6.996], [8.076, 2.392, 7.454], [6.281, 0.582, 9.676], [6.293, 5.003, 19.911], [9.087, 5.544, 6.33], [8.85, 1.554, 10.915], [3.85, 4.76, 8.696], [2.975, 8.185, 10.798], [3.948, 7.097, 12.928], [5.27, 6.931, 10.684], [3.793, 6.899, 11.359], [6.465, 2.39, 7.478], [8.086, 2.7, 11.749], [0.164, 6.596, 10.069], [9.28, 6.643, 10.944], [8.11, 9.105, 18.637], [7.924, 0.508, 19.191], [4.564, 1.165, 21.482], [8.056, 2.426, 23.061], [0.803, 6.158, 18.131], [2.162, 7.47, 17.432], [9.696, 6.792, 16.332], [6.302, 3.578, 23.49], [3.543, 5.955, 16.795], [4.522, 9.468, 18.864], [9.802, 5.012, 21.958], [7.13, 2.434, 18.724], [4.563, 6.414, 21.476], [9.809, 1.136, 23.435], [1.052, 1.17, 21.477], [4.558, 7.674, 23.058], [9.757, 8.079, 14.516], [7.19, 3.236, 15.545], [9.812, 8.827, 23.488], [8.059, 9.142, 21.674], [4.561, 9.141, 21.669], [3.063, 10.603, 19.907], [5.826, 5.7, 15.069], [4.557, 2.426, 23.061], [8.525, 6.402, 18.159], [4.744, 5.748, 18.816], [7.752, 7.98, 16.436], [5.758, 2.815, 17.077], [9.753, 4.513, 19.828], [1.054, 2.427, 23.06], [9.301, 3.301, 17.441], [1.053, 3.894, 21.668], [1.055, 7.677, 23.054], [2.358, 9.681, 17.828], [0.244, 3.037, 15.017], [1.126, 4.497, 19.167], [6.312, 1.136, 23.432], [4.556, 3.888, 21.666], [2.805, 6.385, 23.42], [9.809, 10.264, 21.961], [8.052, 6.42, 21.477], [2.804, 5.007, 21.956], [8.053, 3.893, 21.67], [1.047, 6.418, 21.474], [5.437, 9.451, 17.058], [2.915, 5.072, 19.821], [6.153, 10.282, 19.846], [1.567, 9.991, 15.947], [6.034, 7.438, 18.604], [2.806, 8.824, 23.486], [4.418, 3.67, 18.389], [3.955, 2.187, 19.658], [3.58, 7.642, 18.879], [6.307, 6.385, 23.434], [0.404, 8.424, 16.773], [6.306, 8.826, 23.491], [4.302, 6.95, 14.813], [6.312, 10.26, 21.964], [8.064, 1.169, 21.479], [1.211, 0.581, 19.088], [7.904, 4.417, 18.875], [6.305, 5.011, 21.96], [4.073, 2.955, 15.577], [9.804, 3.578, 23.488], [2.806, 1.135, 23.428], [8.058, 7.674, 23.062], [2.805, 3.576, 23.486], [3.038, 5.112, 14.191], [9.857, 10.753, 19.744], [1.058, 9.144, 21.664], [9.802, 6.386, 23.43], [2.809, 10.26, 21.961], [5.56, 8.531, 14.586], [9.343, 7.916, 11.921], [9.762, 9.459, 13.199], [0.592, 0.993, 17.194], [6.712, 9.73, 15.623], [9.503, 2.018, 15.997], [0.902, 5.903, 15.608], [2.881, 0.675, 15.051], [6.412, 4.715, 17.478], [8.114, 0.762, 16.906], [2.242, 4.381, 15.654], [4.674, 1.184, 18.159], [1.578, 3.731, 17.269], [2.809, 8.259, 15.618], [10.422, 0.25, 14.831], [9.129, 5.192, 11.649]]}, "run_times": ["melt and quench of 2 cells with the learned potential PET-MAD, 64 runs (160 atoms): 1,976 to 4,891 s each on 4 vCPUs (AMD EPYC, Intel Xeon).", "r²SCAN relaxation, 128 runs (160 atoms): 357 to 4,882 s each on 16 vCPUs (AMD EPYC, Intel Xeon).", "HSE06 single point, 4 runs (160 atoms): 571 to 777 s each on 16 vCPUs (AMD EPYC)."]}